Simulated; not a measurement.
{"material": "amorphous SiO₂/largely crystalline HfO₂ with an oxide layer of 50% Al and 50% La", "family": "dipole layers between amorphous silica and largely crystalline hafnia", "design": {"dopant": "Al", "codopant": "La", "share": 50}, "added_cations_1e14_per_cm2": {"Al": 3.63, "La": 3.63}, "method": "Learned potentials made this structure. NEP89 quenched the two films, and PET-MAD relaxed them, and then, with every mass set to 25 u, melted the middle of the stack at 5000 K, held it at 3200 K for 4.5 ps, cooled it to 1400 K in 9 ps and then to 100 K, and relaxed it. r²SCAN at 500 eV (PAW, Γ point, dipole correction) then relaxed it for up to 12 steps, towards 0.12 eV/Å. Atoms tagged 0 stayed where the potentials put them, and those tagged 2 moved as one body. The undoped stacks' and crystalline oxides' values were calculated beforehand in the DFT code, with the same PAW files. A threshold shift is the vacuum step of a blank, which is the same stack with a layer of HfO₂, less this stack's.", "check_against_measurements": "This method missed its check: for six elements, differences between mean shifts were 0.32 V off, where 0.25 was allowed and predicting no change gives 0.44. That supports a large change's direction, and not its size. The other quantities are unchecked. Measured with Al alone, in other stacks: +40 mV for each 10¹⁴/cm² (Suarez-Segovia et al., IEEE Electron Device Letters), and +0.12 V for 0.56 nm of its oxide (Zheng et al., IEEE Transactions on Electron Devices, 2022).", "limits": "There is no silicon channel, gate metal or fixed charge, and the layer was put at the interface by hand. The potentials have no explicit long-range electrostatics. PET-MAD's energies favour large dipoles more than r²SCAN's do, so it probably exaggerates differences between layers. The slab's free faces can set its gap. The melt's height is fixed by an assumed volume for each oxide, which the added thickness mostly repeats.", "note": "This is one small glass. Its step scatters from glass to glass by 0.6 to 1.2 V, depending on the layer, so only the mean of many is a prediction. A state's shares are as the DFT code divides it among the atoms, and another division would give other shares.", "zero_of_the_shifts": "The blank only adds HfO₂ to HfO₂, which should shift nothing, yet its vacuum step lies 0.26 ± 0.05 V from that of the stack with no layer, for an unknown cause. So the zero of these shifts is unsure by about that much, and those from the blank were mostly more negative than the measured ones.", "threshold_shift_of_all_cells_V": {"mean": -0.405, "standard_error": 0.08, "cells": 128, "mean_from_the_stack_with_no_layer": -0.14}, "r2SCAN": {"vacuum_step_hafnia_less_silica_eV": -0.608, "slab_gap_eV": 4.287, "highest_filled_state_shares": {"O": 0.93, "Si": 0.0, "Hf": 0.05, "Al": 0.0, "La": 0.01}, "lowest_empty_state_shares": {"O": 0.6, "Si": 0.12, "Hf": 0.08, "Al": 0.07, "La": 0.13}, "threshold_shift_V": -0.399, "largest_force_left_eV_per_angstrom": 0.068, "dopants": {"Al": {"effective_coordination_number": 3.82, "oxygen_bond_angstrom": 1.76, "share_of_its_oxygens_on_Si": 0.57, "share_of_its_oxygens_on_Hf": 0.29}, "La": {"effective_coordination_number": 5.07, "oxygen_bond_angstrom": 2.385, "share_of_its_oxygens_on_Si": 0.28, "share_of_its_oxygens_on_Hf": 0.72}}, "Si_O_Si_bridges": 42, "oxygens_on_one_Si": 12, "O_O_bonds": 0}, "structure_from_the_learned_potentials": {"cell_angstrom": [10.5, 10.5, 29.0], "elements": "O Si O Si O O O O O O Si O Si O O O O Si O Si O O O Si O O Si O O O O Si Si Si O O Si O Si O O O O O O O Si Si Si O Si O Si Si O Si O O O O Si O Si Si O O O O O O Si O O Hf O O Hf Hf Hf Hf O Hf O O Hf O Hf Hf Hf Hf O Hf O O O Hf O O Hf Hf O O O O O O O O O O O Hf Hf O O O O O Hf O Hf Hf O Hf Hf O O O Hf O O O O O O O Hf O O O O O O O Al O O O O La O O O O La O Al La O O O La Al Al", "tags": "01110011101001001010010001100110000011100011000111010000011110111111101121121222211212222111122112211222212212121121222121121112222112111112121111111111111111111111", "positions_angstrom": [[3.092, 1.121, 7.631], [0.905, 9.334, 10.631], [5.289, 5.89, 9.952], [6.203, 9.145, 11.106], [2.183, 6.984, 5.84], [3.866, 6.94, 7.88], [1.616, 2.37, 9.476], [10.428, 8.418, 9.709], [1.944, 8.604, 15.692], [9.058, 6.115, 8.549], [3.402, 9.783, 12.22], [5.565, 9.463, 7.472], [1.804, 0.98, 8.596], [0.06, 6.228, 10.839], [3.583, 2.873, 5.817], [0.832, 9.074, 6.478], [9.699, 3.669, 10.219], [8.568, 6.41, 7.038], [9.64, 1.349, 9.841], [7.041, 9.083, 8.034], [3.903, 4.361, 8.114], [3.151, 1.148, 15.661], [1.005, 6.893, 8.151], [4.42, 4.039, 6.6], [9.868, 6.897, 6.149], [6.3, 7.63, 11.738], [7.219, 1.457, 12.1], [9.535, 0.22, 5.47], [8.294, 2.97, 8.099], [0.712, 2.103, 11.9], [2.154, 8.88, 11.625], [8.001, 0.454, 6.003], [0.483, 0.132, 6.205], [3.167, 1.306, 6.026], [6.786, 10.088, 5.265], [8.024, 4.979, 6.416], [2.912, 5.205, 11.662], [6.42, 5.002, 12.361], [9.62, 6.787, 16.563], [7.524, 7.674, 7.28], [7.779, 2.079, 5.824], [0.487, 0.898, 7.652], [6.889, 9.012, 9.633], [9.758, 5.099, 13.113], [7.997, 10.326, 7.532], [5.934, 3.531, 6.806], [3.774, 6.914, 6.236], [8.548, 2.579, 9.634], [2.315, 2.308, 12.482], [1.795, 10.263, 9.619], [7.532, 3.424, 6.748], [4.146, 6.086, 12.286], [3.947, 5.738, 8.987], [5.308, 9.598, 5.876], [4.627, 8.132, 5.524], [0.841, 7.464, 6.627], [4.285, 0.281, 5.458], [7.327, 2.221, 10.619], [4.632, 9.554, 11.171], [3.73, 9.438, 13.756], [0.255, 2.439, 10.326], [4.343, 5.45, 5.772], [10.357, 6.833, 9.34], [5.657, 6.139, 11.553], [8.677, 1.562, 12.91], [1.761, 5.615, 12.7], [3.048, 3.571, 11.798], [2.749, 5.607, 10.102], [6.982, 10.346, 11.887], [1.712, 0.873, 5.393], [0.208, 6.202, 12.488], [6.096, 2.217, 12.932], [3.733, 3.109, 21.728], [1.485, 8.387, 18.253], [2.718, 2.996, 18.027], [8.933, 8.356, 23.683], [3.863, 9.683, 15.876], [10.23, 3.104, 23.311], [2.319, 8.357, 22.21], [4.982, 3.105, 23.313], [6.454, 10.105, 21.921], [6.611, 1.3, 18.162], [5.59, 6.32, 17.948], [8.982, 6.604, 21.725], [9.267, 10.01, 19.556], [8.933, 1.358, 23.683], [10.23, 6.604, 23.311], [10.231, 10.104, 23.312], [7.567, 1.355, 22.207], [4.356, 6.379, 19.549], [3.029, 9.776, 17.819], [4.021, 3.024, 19.631], [5.098, 1.223, 19.512], [8.982, 10.104, 21.726], [3.684, 8.358, 23.686], [9.026, 3.049, 19.611], [0.17, 5.542, 19.594], [3.684, 4.862, 23.687], [2.318, 4.858, 22.211], [9.086, 6.65, 19.7], [2.418, 8.609, 20.081], [0.874, 4.855, 23.733], [3.684, 1.358, 23.686], [8.934, 4.856, 23.684], [1.205, 6.607, 21.922], [2.471, 4.758, 16.237], [8.984, 3.105, 21.725], [6.127, 8.354, 23.731], [2.835, 6.679, 18.284], [6.455, 3.104, 21.922], [0.471, 0.02, 14.179], [4.981, 10.104, 23.312], [3.665, 3.114, 16.108], [7.871, 8.378, 20.082], [6.126, 1.355, 23.734], [7.698, 1.446, 20.054], [1.204, 3.105, 21.924], [1.205, 10.107, 21.923], [7.568, 4.855, 22.208], [5.51, 10.466, 16.924], [2.317, 1.356, 22.211], [1.546, 4.963, 18.295], [5.056, 8.394, 19.539], [7.567, 8.356, 22.208], [3.883, 10.009, 19.659], [0.171, 3.361, 18.431], [7.952, 10.276, 18.06], [3.733, 10.106, 21.727], [4.981, 6.604, 23.311], [6.454, 6.604, 21.92], [3.733, 6.608, 21.727], [8.022, 4.844, 19.987], [10.226, 1.336, 19.825], [0.876, 8.355, 23.735], [5.225, 4.539, 19.717], [2.528, 1.288, 20.0], [1.103, 1.543, 18.348], [2.689, 4.734, 20.007], [3.008, 0.902, 12.18], [0.876, 1.354, 23.735], [0.555, 1.89, 16.347], [6.126, 4.854, 23.733], [0.579, 6.707, 17.279], [1.87, 2.566, 14.009], [6.109, 3.826, 13.66], [9.598, 8.135, 15.682], [0.318, 7.591, 13.317], [7.334, 3.802, 14.909], [10.316, 9.987, 11.576], [9.551, 3.554, 14.667], [5.253, 2.887, 17.321], [9.273, 5.332, 15.999], [4.773, 7.917, 15.855], [4.653, 4.203, 14.698], [6.932, 4.707, 17.078], [10.358, 8.257, 19.526], [0.451, 8.688, 14.68], [6.519, 8.391, 17.643], [7.959, 2.799, 17.869], [8.431, 6.876, 17.717], [0.392, 10.144, 18.074], [3.313, 6.461, 14.922], [10.15, 0.675, 12.716], [1.474, 1.199, 15.104]]}, "structure_after_r2SCAN": {"cell_angstrom": [10.5, 10.5, 29.0], "elements": "O Si O Si O O O O O O Si O Si O O O O Si O Si O O O Si O O Si O O O O Si Si Si O O Si O Si O O O O O O O Si Si Si O Si O Si Si O Si O O O O Si O Si Si O O O O O O Si O O Hf O O Hf Hf Hf Hf O Hf O O Hf O Hf Hf Hf Hf O Hf O O O Hf O O Hf Hf O O O O O O O O O O O Hf Hf O O O O O Hf O Hf Hf O Hf Hf O O O Hf O O O O O O O Hf O O O O O O O Al O O O O La O O O O La O Al La O O O La Al Al", "tags": "01110011101001001010010001100110000011100011000111010000011110111111101121121222211212222111122112211222212212121121222121121112222112111112121111111111111111111111", "positions_angstrom": [[3.092, 1.121, 7.631], [0.866, 9.312, 10.569], [5.297, 5.889, 9.919], [6.176, 9.112, 11.062], [2.183, 6.984, 5.84], [3.866, 6.94, 7.88], [1.583, 2.368, 9.461], [10.369, 8.385, 9.689], [1.839, 8.599, 15.422], [9.058, 6.115, 8.549], [3.372, 9.818, 12.024], [5.565, 9.463, 7.472], [1.804, 0.98, 8.596], [0.091, 6.141, 10.759], [3.583, 2.873, 5.817], [0.832, 9.074, 6.478], [9.636, 3.671, 10.208], [8.568, 6.41, 7.038], [9.6, 1.355, 9.82], [7.041, 9.083, 8.034], [3.903, 4.361, 8.114], [2.974, 1.104, 15.644], [1.005, 6.893, 8.151], [4.42, 4.039, 6.6], [9.868, 6.897, 6.149], [6.289, 7.619, 11.722], [7.112, 1.44, 12.03], [9.535, 0.22, 5.47], [8.294, 2.97, 8.099], [0.67, 2.121, 11.857], [2.116, 8.858, 11.551], [8.001, 0.454, 6.003], [0.483, 0.132, 6.205], [3.167, 1.306, 6.026], [6.786, 10.088, 5.265], [8.024, 4.979, 6.416], [2.898, 5.238, 11.624], [6.396, 4.965, 12.289], [9.436, 6.822, 16.258], [7.524, 7.674, 7.28], [7.779, 2.079, 5.824], [0.487, 0.898, 7.652], [6.918, 8.985, 9.622], [9.8, 4.933, 12.974], [7.997, 10.326, 7.532], [5.934, 3.531, 6.806], [3.774, 6.914, 6.236], [8.499, 2.573, 9.631], [2.322, 2.3, 12.329], [1.778, 10.216, 9.55], [7.532, 3.424, 6.748], [4.138, 6.103, 12.239], [3.947, 5.738, 8.987], [5.308, 9.598, 5.876], [4.627, 8.132, 5.524], [0.841, 7.464, 6.627], [4.285, 0.281, 5.458], [7.24, 2.188, 10.542], [4.6, 9.496, 10.999], [3.716, 9.614, 13.567], [0.209, 2.459, 10.291], [4.343, 5.45, 5.772], [10.353, 6.809, 9.319], [5.645, 6.132, 11.524], [8.579, 1.575, 12.802], [1.758, 5.658, 12.664], [3.019, 3.604, 11.69], [2.734, 5.656, 10.07], [6.906, 10.325, 11.859], [1.712, 0.873, 5.393], [0.166, 6.12, 12.405], [5.941, 2.178, 12.812], [3.566, 3.11, 21.402], [1.349, 8.375, 17.93], [2.546, 3.025, 17.767], [8.766, 8.356, 23.356], [3.804, 9.694, 15.634], [10.063, 3.105, 22.985], [2.152, 8.358, 21.884], [4.815, 3.106, 22.986], [6.286, 10.106, 21.594], [6.472, 1.309, 17.873], [5.381, 6.342, 17.63], [8.815, 6.605, 21.399], [9.136, 10.017, 19.235], [8.766, 1.358, 23.356], [10.063, 6.605, 22.984], [10.064, 10.105, 22.985], [7.4, 1.356, 21.881], [4.159, 6.4, 19.232], [2.932, 9.697, 17.544], [3.912, 3.031, 19.308], [4.95, 1.199, 19.23], [8.815, 10.105, 21.399], [3.517, 8.359, 23.36], [8.861, 3.051, 19.295], [0.045, 5.59, 19.292], [3.516, 4.862, 23.36], [2.15, 4.859, 21.885], [8.943, 6.662, 19.391], [2.281, 8.547, 19.76], [0.707, 4.856, 23.407], [3.516, 1.359, 23.359], [8.766, 4.857, 23.357], [1.038, 6.608, 21.596], [2.212, 4.675, 15.95], [8.817, 3.106, 21.398], [5.96, 8.355, 23.404], [2.695, 6.668, 17.862], [6.288, 3.105, 21.596], [0.378, 0.016, 14.004], [4.814, 10.105, 22.986], [3.465, 3.093, 15.861], [7.728, 8.393, 19.75], [5.959, 1.356, 23.407], [7.535, 1.455, 19.74], [1.037, 3.106, 21.597], [1.038, 10.108, 21.596], [7.401, 4.856, 21.881], [5.412, 10.489, 16.63], [2.15, 1.357, 21.885], [1.38, 4.96, 18.001], [4.92, 8.389, 19.264], [7.4, 8.356, 21.881], [3.748, 9.998, 19.361], [-0.002, 3.386, 18.128], [7.845, 10.306, 17.74], [3.566, 10.107, 21.401], [4.814, 6.605, 22.985], [6.287, 6.605, 21.594], [3.566, 6.609, 21.4], [7.875, 4.852, 19.621], [10.068, 1.35, 19.527], [0.708, 8.356, 23.408], [5.074, 4.578, 19.431], [2.374, 1.279, 19.681], [0.957, 1.565, 18.09], [2.555, 4.774, 19.685], [2.988, 0.928, 11.857], [0.708, 1.355, 23.409], [0.384, 1.924, 16.07], [5.959, 4.855, 23.407], [0.416, 6.689, 16.924], [2.003, 2.494, 13.889], [5.991, 3.784, 13.552], [9.442, 8.209, 15.438], [0.156, 7.555, 13.136], [7.19, 3.646, 14.79], [10.278, 10.01, 11.469], [9.413, 3.473, 14.63], [5.05, 2.884, 17.139], [9.008, 5.41, 15.659], [4.701, 7.944, 15.594], [4.55, 4.218, 14.562], [6.735, 4.716, 16.876], [10.206, 8.269, 19.17], [0.327, 8.69, 14.457], [6.401, 8.406, 17.39], [7.825, 2.784, 17.554], [8.27, 6.896, 17.432], [0.3, 10.172, 17.773], [3.145, 6.463, 14.887], [10.052, 0.702, 12.581], [1.374, 1.152, 14.939]]}, "run_times": ["melt and quench of 2 cells with the learned potential PET-MAD, 64 runs (164 atoms): 2,289 to 4,539 s each on 4 vCPUs (AMD EPYC, Intel Xeon).", "r²SCAN relaxation, 128 runs (164 atoms): 127 to 995 s each on 16 vCPUs (AMD EPYC, Intel Xeon).", "HSE06 single point, 4 runs (164 atoms): 463 to 758 s each on 16 vCPUs (AMD EPYC)."]}